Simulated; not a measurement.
{"material": "amorphous Si₈₂Al₁₀P₈ oxide", "family": "silicate glasses and oxynitrides", "design": {"base": "Si", "second": "Al", "second_percent": 10, "third": "P", "third_percent": 8, "fourth": null, "fourth_percent": 0, "nitrogen": 0}, "nominal_atomic_percent": {"Al": 3.34, "O": 66.56, "P": 2.68, "Si": 27.42}, "method": "One cell of this glass, which learned potentials quenched from the melt and DFT then relaxed. One cell's values scatter about the glass's. Springs kept the hot anions from pairing. So fast a quench leaves more disorder than a real glass has, and the composition may really crystallise or unmix. VASP then calculated the cells in r²SCAN+rVV10 at one k-point, without spin. A cell counts as relaxed if no force is over 0.15 eV/Å. A learned potential proposes how the ions follow a strain or a field, and directions in which it slides are pinned. That can leave one cell's modulus a fifth too high. The moduli are Voigt's averages, an upper bound. Neighbours are counted within 1.32 times the cation's usual distance to its three nearest anions, and their means are over the cations. The mean bond length averages each kind of bond's median. The formation energy is from the elements' crystals and molecules, whose runs had their own cutoff and k-meshes, with no correction. The electrons' responses are plain r²SCAN's. The spectrum is of independent electrons on a finer mesh, with the empty bands raised by HSE06's shift. Tauc's line is fitted where α is 30,000 to 200,000 per cm, and no gap is given where it ends well below the cells' lowest transitions. The index is at 633 nm, from ε∞ in a finite field, with that spectrum's dispersion.", "check_against_measurements": {"summary": "Against measurements on dense films and bulk glasses of oxides and oxynitrides, this method's mean error, and its root-mean-square error in a change, were: density 1% low and 5% (45 cases); Young's modulus 18% low and 21% (29 cases); index 1% high and 3% (34 cases); dielectric constant κ 3% low and 37% (76 cases); Tauc gap 13% low and 23% (31 cases, and 1 with no value). Over amorphous materials of all sorts, they were 1% high and 2% for 50 bond lengths, and 1% high and 13% for 53 coordination numbers. No formation energy or thermal conductivity was compared.", "properties": {"density": {"bar": "met", "least_change_taken_as_resolved": "12%"}, "Young's modulus": {"bar": "missed, with an error in a change of 21% (23% among films), against a bar of 11% and 64% for predicting no change", "least_change_taken_as_resolved": "26%"}, "refractive index": {"bar": "missed, with an error in a change of 4.1% among films, against a bar of 3.5% and 19% for predicting no change", "least_change_taken_as_resolved": "7%"}, "dielectric constant κ": {"bar": "missed, with an error in a change of 37% (45% among films), against a bar of 15% and 90% for predicting no change", "least_change_taken_as_resolved": "45%"}, "Tauc gap": {"bar": "missed, with an error in a change of 23%, against a bar of 9% and 39% for predicting no change", "least_change_taken_as_resolved": "26%"}, "mean bond length": {"bar": "missed, with an error in a change of 2.7% among films, against a bar of 2% and 22% for predicting no change", "least_change_taken_as_resolved": "4%"}, "mean coordination number": {"bar": "missed, with an error in a change of 13% (15% among films), against a bar of 10% and 69% for predicting no change", "least_change_taken_as_resolved": "17%"}}}, "atoms_in_the_cell": {"Al": 3, "O": 66, "P": 3, "Si": 27}, "density_g_per_cm3": 2.366, "youngs_modulus_gpa": 59.004, "mean_coordination": 3.97, "mean_bond_length_angstrom": 1.622, "formation_energy_ev_per_atom": -2.927, "bulk_modulus_gpa": 36.31, "shear_modulus_gpa": 24.002, "failures": [], "structure_from_the_learned_potential": {"cubic_cell_side_angstrom": 11.179, "positions_angstrom": {"Al": [[6.118, 2.93, 7.235], [0.406, 0.471, 7.664], [1.942, 6.147, 9.432]], "O": [[9.286, 2.302, 11.113], [4.974, 7.393, 6.883], [3.728, 9.056, 0.213], [0.92, 5.782, 10.693], [10.565, 0.29, 0.856], [9.071, 1.178, 4.667], [5.028, 8.426, 4.445], [10.905, 10.932, 3.738], [4.081, 1.948, 4.252], [8.745, 9.145, 0.96], [4.63, 6.716, 2.512], [5.471, 9.949, 10.094], [10.5, 7.089, 1.181], [6.845, 6.101, 3.822], [9.772, 4.778, 0.401], [7.995, 8.413, 3.288], [9.665, 10.208, 5.839], [8.489, 6.048, 7.961], [7.748, 3.488, 7.409], [9.034, 7.392, 10.188], [10.671, 2.601, 2.185], [0.755, 4.897, 1.947], [7.648, 10.604, 7.478], [2.388, 8.172, 6.578], [3.172, 9.057, 2.867], [9.654, 4.009, 9.096], [4.398, 7.447, 9.431], [7.399, 4.002, 10.502], [3.2, 9.535, 8.601], [7.243, 7.972, 5.706], [7.818, 11.01, 2.679], [5.614, 3.535, 5.716], [6.857, 7.824, 8.72], [10.023, 0.025, 8.288], [1.155, 8.945, 4.423], [6.919, 10.992, 5.079], [6.696, 2.073, 3.747], [3.146, 2.1, 1.821], [1.608, 11.009, 10.708], [0.507, 6.542, 5.58], [10.055, 4.664, 6.567], [5.476, 9.863, 6.625], [5.561, 2.631, 0.718], [4.753, 4.658, 10.616], [10.928, 9.157, 10.775], [5.95, 1.142, 7.002], [1.453, 1.43, 8.616], [0.056, 0.961, 5.986], [4.891, 3.038, 8.46], [1.617, 2.883, 3.678], [4.762, 0.25, 1.073], [1.019, 9.69, 1.797], [10.741, 4.441, 4.145], [5.066, 4.185, 3.293], [9.266, 8.608, 7.9], [9.236, 6.535, 4.782], [1.503, 7.719, 8.811], [2.996, 5.038, 8.723], [2.829, 6.916, 4.371], [1.01, 9.943, 7.588], [6.44, 5.156, 1.38], [5.633, 5.413, 8.348], [6.196, 9.294, 1.505], [0.783, 2.296, 11.055], [2.283, 0.217, 3.538], [3.364, 1.764, 10.483]], "P": [[6.497, 11.02, 6.564], [1.979, 8.852, 7.9], [10.312, 0.223, 4.997]], "Si": [[5.693, 8.394, 5.876], [4.474, 4.452, 9.023], [10.421, 5.541, 5.266], [7.857, 7.234, 4.373], [5.088, 9.967, 0.556], [8.442, 7.46, 8.691], [7.699, 9.479, 2.124], [4.166, 8.999, 9.821], [0.458, 10.336, 0.45], [4.218, 1.727, 0.687], [3.896, 7.774, 3.484], [9.007, 3.79, 10.56], [5.534, 6.989, 8.34], [7.638, 0.797, 3.955], [2.751, 1.758, 3.353], [9.792, 8.177, 0.205], [6.054, 4.096, 0.222], [11.101, 5.627, 0.758], [10.627, 1.886, 0.733], [5.739, 5.551, 2.776], [1.761, 9.888, 3.207], [9.223, 10.143, 7.432], [0.389, 3.691, 2.987], [5.37, 2.939, 4.284], [1.81, 1.373, 10.174], [1.636, 7.617, 5.194], [8.928, 4.496, 7.726]]}}, "structure_relaxed_by_dft": {"cubic_cell_side_angstrom": 11.174, "positions_angstrom": {"Al": [[6.114, 2.929, 7.229], [0.417, 0.462, 7.662], [1.934, 6.141, 9.426]], "O": [[9.278, 2.299, 11.117], [4.955, 7.396, 6.892], [3.718, 9.052, 0.226], [0.907, 5.798, 10.685], [10.565, 0.284, 0.852], [9.091, 1.161, 4.64], [5.013, 8.425, 4.447], [10.932, 10.907, 3.74], [4.094, 1.953, 4.252], [8.735, 9.132, 0.956], [4.617, 6.732, 2.5], [5.469, 9.941, 10.093], [10.491, 7.086, 1.196], [6.826, 6.114, 3.824], [9.767, 4.776, 0.407], [7.996, 8.418, 3.299], [9.664, 10.199, 5.824], [8.484, 6.034, 7.956], [7.751, 3.465, 7.408], [9.038, 7.376, 10.18], [10.676, 2.593, 2.189], [0.767, 4.89, 1.939], [7.646, 10.6, 7.453], [2.384, 8.166, 6.579], [3.147, 9.076, 2.884], [9.659, 4.001, 9.094], [4.392, 7.433, 9.44], [7.399, 4.013, 10.497], [3.205, 9.513, 8.592], [7.231, 7.97, 5.716], [7.813, 11.007, 2.664], [5.621, 3.554, 5.713], [6.851, 7.811, 8.718], [10.024, 0.025, 8.277], [1.144, 8.943, 4.443], [6.926, 10.991, 5.069], [6.709, 2.086, 3.75], [3.147, 2.104, 1.823], [1.62, 11.002, 10.711], [0.502, 6.535, 5.582], [10.055, 4.655, 6.564], [5.47, 9.871, 6.613], [5.562, 2.644, 0.725], [4.751, 4.657, 10.602], [10.928, 9.144, 10.766], [5.958, 1.148, 6.975], [1.463, 1.424, 8.609], [0.065, 0.942, 5.978], [4.883, 3.022, 8.451], [1.628, 2.897, 3.685], [4.771, 0.256, 1.074], [1.009, 9.677, 1.802], [10.731, 4.444, 4.134], [5.062, 4.194, 3.284], [9.257, 8.598, 7.883], [9.225, 6.527, 4.783], [1.504, 7.71, 8.803], [2.982, 5.026, 8.723], [2.821, 6.911, 4.365], [1.011, 9.932, 7.596], [6.432, 5.177, 1.373], [5.623, 5.4, 8.335], [6.185, 9.279, 1.515], [0.785, 2.293, 11.049], [2.276, 0.235, 3.54], [3.368, 1.772, 10.483]], "P": [[6.496, 11.019, 6.549], [1.98, 8.844, 7.897], [10.323, 0.208, 4.989]], "Si": [[5.677, 8.39, 5.879], [4.463, 4.438, 9.012], [10.412, 5.534, 5.264], [7.848, 7.237, 4.382], [5.084, 9.963, 0.562], [8.438, 7.45, 8.684], [7.692, 9.47, 2.122], [4.163, 8.988, 9.827], [0.464, 10.322, 0.449], [4.223, 1.732, 0.691], [3.878, 7.787, 3.475], [9.005, 3.787, 10.556], [5.525, 6.977, 8.341], [7.642, 0.798, 3.942], [2.758, 1.769, 3.357], [9.789, 8.168, 0.204], [6.054, 4.108, 0.219], [11.096, 5.628, 0.762], [10.625, 1.88, 0.732], [5.726, 5.568, 2.769], [1.72, 9.907, 3.225], [9.22, 10.135, 7.423], [0.396, 3.691, 2.985], [5.378, 2.954, 4.282], [1.817, 1.371, 10.169], [1.631, 7.608, 5.195], [8.927, 4.482, 7.724]]}}, "run_times": ["melt and quench on the learned potential PET-MAD-S 1.6 (with VASP's single points, to correct its pressure), 6 runs (99 to 101 atoms): 7,582 to 8,027 s each on 4 vCPUs (AMD EPYC).", "r²SCAN+rVV10 relaxation in VASP, 6 runs (99 to 101 atoms): 209 to 518 s each on 16 vCPUs (AMD EPYC, Intel Xeon).", "r²SCAN response to a field in VASP, 4 runs (99 to 101 atoms): 1,546 to 1,882 s each on 16 vCPUs (AMD EPYC).", "r²SCAN+rVV10 force constants in VASP, 4 runs (99 to 101 atoms): 527 to 817 s each on 16 vCPUs (AMD EPYC).", "r²SCAN+rVV10 elastic constants in VASP, 6 runs (99 to 101 atoms): 766 to 1,315 s each on 16 vCPUs (AMD EPYC, Intel Xeon).", "HSE06 levels in VASP, 4 runs (99 to 101 atoms): 120 to 221 s each on 16 vCPUs (AMD EPYC, Intel Xeon).", "r²SCAN optical spectrum in VASP, 4 runs (99 to 101 atoms): 408 to 676 s each on 16 vCPUs (AMD EPYC, Intel Xeon).", "r²SCAN response to a field in VASP (again, by damped steps, as the Born charges had missed their sum rule), 2 runs (99 to 101 atoms): 2,178 to 2,382 s each on 16 vCPUs (AMD EPYC)."]}